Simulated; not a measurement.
{"formula": "BaSr2Au2", "space_group": "P2_1/m", "property": "optical response and colour of a metal", "method": {"name": "r²SCAN", "program": "dft", "known_error": "In our tests on 21 metals, its reflectance near 633 nm missed the measured one by 4 percentage points in the median, but by 19 to 28 in copper, TiN and AuAl₂, and in an earlier test by 38 in VN."}, "notes": ["The spectrum is that of independent particles, without local fields or spin–orbit coupling. The free electrons' damping isn't calculated, but taken as 0.1 eV. The transitions between bands are smeared by 0.1 eV, and their lifetimes, which would smooth peaks and dips, are left out.", "A reflectance is a flat surface's at normal incidence, and the colour is that of its mirror reflection in daylight. They and ε are means over polarisations. The film is free-standing and has that mean ε, and the sunlight is AM1.5G. The sphere is far smaller than the wavelength, and a value for a range is a mean over photon energy.", "r²SCAN puts the filled d bands of Au too high, so any transitions from them begin too low, in a true metal by some tenths of an eV.", "The lowest plasmon is taken as the first energy at which ε₁ rises through zero with an ε₂ under 2, or under 5 if that zero is sharp. The strongest peak of energy loss can lie far higher."], "structure": {"cell": {"a": 6.082, "b": 5.019, "c": 12.006, "beta": 99.01}, "sites": [["Ba", "2e", 0.0907, 0.25, 0.2858], ["Sr", "2e", 0.2556, 0.25, 0.9694], ["Sr", "2e", 0.3918, 0.25, 0.6186], ["Au", "2e", 0.7244, 0.25, 0.8657], ["Au", "2e", 0.8594, 0.25, 0.5191]], "relaxed_in": "r²SCAN", "starting_structure": "a calculated one from the Alexandria database"}, "values": {"unscreened_plasma_energy_of_free_electrons_eV": 2.63, "least_unscreened_plasma_energy_over_polarisations_eV": 2.23, "polarisation_of_plasmon_and_onset": "in the direction in which the crystal conducts best", "lowest_plasmon_eV": 7.49, "interband_onset_eV": null, "reflectance_percent": {"450 nm": 41, "550 nm": 59, "633 nm": 62, "650 nm": 64}, "permittivity_at_633_nm": {"ε1": -7.3, "ε2": 8.5}, "interband_ε2": {"0.5 eV": 41, "0.75 eV": 33, "1 eV": 28, "1.25 eV": 24, "1.5 eV": 18, "2 eV": 8.0, "3 eV": 4.1, "5 eV": 4.4}, "plasmonic_quality_−ε1/ε2_at_633_nm": 0.86, "colour_CIELAB": {"L*": 81, "a*": -3, "b*": 15, "C*": 16}, "sunlight_absorbed_by_an_opaque_piece_percent": 41, "daylight_through_a_10_nm_film_percent": 50, "width_of_hyperbolic_range_eV": 0.0, "absorption_of_a_small_sphere_in_water_um2_per_um3": {"400 to 700 nm": 45, "700 to 1350 nm": 6.9}, "mean_interband_ε2_from_800_to_2500_nm": 28}, "ground_state": {"method": "r²SCAN", "program": "dft", "energy_above_hull_meV_per_atom": 27, "magnetic_order": "none"}, "notes_on_the_results": {"notes": ["The free electrons' plasma energy is 2.63 eV (2.9 along b, 2.7 at 13° from a and 2.2 at 22° from c). The plasmon is given for light polarised in the direction in which the crystal conducts best. That polarisation's ε₁ first rises through zero at 3.54 eV, but with an ε₂ of 2.8 that is too damped to count as a plasmon. With such a loss a zero counts only if its width is under a fifth of its energy, and this one's width is more than that energy. The lowest zero that is sharp, or has little loss, is the plasmon at 7.49 eV.", "Up to 8 eV, the mean ε₂ of the transitions between bands has a local peak of 4.5 at 5.4 eV. For light polarised in the direction in which the crystal conducts best, the ε₂ of the transitions between bands is already over 1 at 0.3 eV, the lowest energy that is looked at, so no onset is given. A clear window, in which it stays under 1 just above the plasmon, is looked for only where the plasmon lies under 5 eV.", "At 633 nm, by axis, ε is −9.5 + 8.4i perpendicular to the ab plane, −8.2 + 8.2i along b and −4.2 + 9.0i along a. Depending on the polarisation, the reflectance runs from 53 to 69%, a contrast of 16 points.", "Between 0.5 and 5 eV, a small sphere of it in water absorbs with its most prominent peak at 3.24 eV, where its cross-section for each volume is 71 μm² per μm³ and ε is −2.5 + 4.1i for the polarisation that absorbs most. The sphere's plasmon needs ε₁ near −3.5 and a small ε₂.", "From 5.22 eV to 5.73 eV, ε₁ is negative for one polarisation and positive for another, and that is the widest of several such stretches. But to count as hyperbolic it has to be larger in size than ε₂ in both, and no such range is 0.05 eV wide. Within that stretch it comes nearest at 5.63 eV, where ε is −0.41 + 4.4i at 36° from a and 0.38 + 4.3i at 45° from c."]}, "run_times": {"this_property": ["r²SCAN single point with independent-particle optics (10 atoms, 168 k-points, 84-point k-mesh for the optics, 195 bands, k·p interpolation between the k-points): 50 s on 16 vCPUs (AMD EPYC)."]}}